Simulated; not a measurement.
{"formula": "Ba3CrZr2O9", "space_group": "C2/m", "property": "magnetic ordering temperature, exchange couplings and magnons", "method": {"name": "r²SCAN+U (U = 1 eV on Cr) fit to collinear orders' energies, with a classical Monte Carlo", "program": "The DFT code and UppASD 6.0.2", "known_error": "On oxides and fluorides with a U it was mostly too low, and came within a quarter of the measured ordering temperature for 7 of 9 in our first test but only 1 of 11 in a second, where it gave 0.1 to 2 times the measured one, and it was far too high for a ferromagnetic iodide."}, "notes": ["The couplings are from the energies of collinear orders, with the relaxed crystal held. 15 runs were made, in cells of up to 60 atoms. The k-meshes have 24 to 45 points.", "The magnons are from linear spin-wave theory without anisotropy.", "The Curie–Weiss temperature is much rougher than an ordering temperature, and can have the wrong sign where couplings compete.", "A coupling's neighbours are the number of such pairs that an atom of its first site has, on average.", "With the same couplings, quantum spins S would have mean-field and Curie–Weiss temperatures (S + 1)/S times as large as these classical ones.", "With a U the couplings and magnons may still be too strong. Classical spins order too low, which can hide that in the temperature.", "The remaining notes are on the crystal's structure and ground state.", "r²SCAN+U can choose the wrong magnetic order, or give one to a crystal that really has none.", "With a U, an order of the d orbitals can distort a crystal far more than it really does."], "structure": {"cell": {"a": 10.088, "b": 5.779, "c": 7.115, "beta": 90.6}, "sites": [["Ba", "2a", 0, 0, 0], ["Ba", "4i", 0.3329, 0, 0.6635], ["Cr", "2c", 0, 0, 0.5], ["Zr", "4i", 0.3328, 0, 0.1752], ["O", "2b", 0, 0.5, 0], ["O", "4e", 0.25, 0.25, 0], ["O", "4i", 0.1642, 0, 0.3407], ["O", "8j", 0.0775, 0.2366, 0.6567]], "relaxed_in": "r²SCAN+U (U = 1 eV on Cr)", "starting_structure": "a calculated one from the Alexandria database"}, "values": {"neel_temperature_K": 17, "mean_field_temperature_K": 29, "curie_weiss_temperature_K": -29, "model_keeps_the_order": true, "magnon_bandwidth_meV": 7.8, "fastest_magnon_speed_km_per_s": 5.5, "slowest_magnon_speed_km_per_s": 1.1, "mean_spins_with_what_they_induce_μB": {"Cr": 2.0}, "chief_couplings": [{"pair": "Cr–Cr", "distance_Å": 5.78, "neighbours": 2, "spins": "parallel", "J_meV": 0.15}, {"pair": "Cr–Cr", "distance_Å": 5.81, "neighbours": 4, "spins": "opposed", "J_meV": -1.76}, {"pair": "Cr–Cr", "distance_Å": 7.11, "neighbours": 2, "spins": "opposed", "J_meV": -0.04}, {"pair": "Cr–Cr", "distance_Å": 9.17, "neighbours": 4, "spins": "opposed", "J_meV": -0.08}, {"pair": "Cr–Cr", "distance_Å": 9.23, "neighbours": 4, "spins": "parallel", "J_meV": -0.06}]}, "ground_state": {"method": "r²SCAN+U", "program": "dft", "energy_above_hull_meV_per_atom": 34, "magnetic_order": "antiferromagnetic"}, "notes_on_the_results": {"notes": ["They are fitted to E = −Σ J e·e over pairs of unit vectors, so a positive J favours parallel spins. There are 6 couplings, out to 9.2 Å, which take in those of longer bonds. Of the couplings, 1 is too small to tell from none, and taken as none. The fit misses the energies by 0.01 meV per spin, where those energies span 7.5 meV per spin.", "All of one atom's couplings add up to: Cr +7.51 meV. In such a sum each counts as positive where it favours this order. In the model, parallel spins lie 7.4 meV per spin above this order, with the structure held.", "In the model this order is stable against every small turn, so no spiral, canting or other order lies lower.", "The remaining notes are on the crystal's structure and ground state.", "The crystal's relaxation began in space group P-3m1 with 15 atoms in the primitive cell, and didn't keep that symmetry.", "In our tests on oxides of tetravalent or pentavalent Cr, so narrow a gap in r²SCAN with a U was typically a quarter of HSE06's. So it may be several times too narrow, though the only one that we could set against measurement was too wide."]}, "run_times": {"this_property": ["r²SCAN+U single point, 15 runs (spin-polarised): from 17 s (30 atoms, 45 k-points) to 65 s (60 atoms, 36 k-points) on 16 vCPUs (AMD EPYC), summing to 10 min.", "UppASD, classical Heisenberg Monte Carlo temperature scan with the model's ground state and spin waves (2 spins and 16 couplings per cell, supercells of some thousands of spins): 16 s on 16 vCPUs (Intel Xeon).", "Together these used 2.9 vCPU-hours."]}}